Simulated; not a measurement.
{"material": "Mo(110) on Ta₂Si(112) (CuAl₂ structure)", "family": "metal films on silicides and a germanide", "design": {"metal": "Mo(110)", "substrate": "Ta2Si(112)"}, "interface": "Mo(110) on Ta₂Si(112) (CuAl₂ structure)", "metal_structure": "bcc", "model": "A clean film on a clean face, at 0 K. It is strained to a common cell with at least six of its atoms to a layer, and never to a smaller one or a multiple of that, even where the two lattices match, so it usually meets the face at many different sites. The work of adhesion is the work to part them, or twice the metal's surface energy if that is less. The contact angle follows from it by the Young–Dupré equation.", "method": "r²SCAN+rVV10 with PAW at 450 eV, in the DFT code. The learned potential PET-MAD searched for the face's reconstruction and the film's placing, and DFT relaxed the lowest that it found, with the ceramic's lower half held and the film's outer layers rigid. There is no dipole correction. Each material's crystal and surface energy, and an insulator's band edges, were calculated once beforehand, and aren't among this design's timed runs.", "check_against_measurements": {"summary": "No measurement of wetting was found for these crystals, so the values are unchecked. On insulating oxides and halides, the same method's changes were 0.73 J/m² off, against 0.84 for predicting none.", "properties": {}}, "work_of_adhesion_J_per_m2": 4.63, "work_to_part_J_per_m2": 4.63, "work_to_part_before_sides_relax_J_per_m2": 5.02, "work_to_part_by_PET_MAD_J_per_m2": 4.18, "given_back_as_sides_relax_J_per_m2": {"film": 0.22, "ceramic": 0.17}, "contact_angle_degrees": 68, "metal_surface_energy_J_per_m2": 3.37, "ceramic_surface_energy_mean_of_both_faces_J_per_m2": 2.95, "first_layer_above_highest_ceramic_atom_angstrom": 2.07, "first_layer_to_nearest_ceramic_atom": {"Mo–Ta": {"least_angstrom": 2.56, "mean_angstrom": 2.82, "film_atoms": 13, "film_atoms_near_the_least": 10, "near_means_within_angstrom": 0.35}, "Mo–Si": {"least_angstrom": 2.47, "mean_angstrom": 2.85, "film_atoms": 13, "film_atoms_near_the_least": 7, "near_means_within_angstrom": 0.35}}, "in_the_top_angstrom_of_a_cell_of_the_bare_face": "4 Ta and 2 Si", "area_angstrom2": 87.5, "film_principal_strains": [0.0033, -0.0398], "angle_as_laid_between_film_shortest_in_plane_bond_and_face_shortest_repeat_degrees": 30.0, "k_mesh": [5, 2, 1], "crystals": ["Ta₂Si is indexed in I4/mcm, with a = 6.153 Å, c = 5.041 Å, as DFT relaxed it. It started from the Materials Project's entry mp-2783, which PET-MAD relaxed first."], "structure_relaxed_by_PET_MAD": {"cell_angstrom": [[0.0, 5.028, 0.0], [-17.403, 0.0, 0.0], [0.0, 0.0, 26.962]], "elements": ["Ta", "Ta", "Ta", "Ta", "Ta", "Ta", "Si", "Si", "Si", "Si", "Ta", "Ta", "Ta", "Ta", "Si", "Si", "Ta", "Ta", "Ta", "Ta", "Si", "Si", "Ta", "Ta", "Ta", "Ta", "Ta", "Ta", "Si", "Si", "Si", "Si", "Ta", "Ta", "Ta", "Ta", "Ta", "Ta", "Si", "Si", "Ta", "Ta", "Ta", "Ta", "Si", "Si", "Ta", "Ta", "Mo", "Mo", "Mo", "Mo", "Mo", "Mo", "Mo", "Mo", "Mo", "Mo", "Mo", "Mo", "Mo", "Mo", "Mo", "Mo", "Mo", "Mo", "Mo", "Mo", "Mo", "Mo", "Mo", "Mo", "Mo", "Mo", "Mo", "Mo", "Mo", "Mo", "Mo", "Mo", "Mo", "Mo", "Mo", "Mo", "Mo", "Mo", "Mo", "Mo", "Mo", "Mo", "Mo", "Mo", "Mo", "Mo", "Mo", "Mo", "Mo", "Mo", "Mo", "Mo"], "positions_angstrom": [[-6.525, 0.607, 5.5], [-15.227, 0.607, 5.5], [-0.762, 4.512, 5.949], [-9.463, 4.512, 5.949], [-3.586, 4.514, 5.953], [-12.288, 4.514, 5.953], [-4.317, 1.955, 5.599], [-13.018, 1.955, 5.599], [-0.033, 1.954, 5.601], [-8.735, 1.954, 5.601], [-6.526, 3.147, 6.502], [-15.228, 3.147, 6.502], [-2.176, 1.872, 7.152], [-10.878, 1.872, 7.152], [-0.003, 3.14, 7.974], [-8.704, 3.14, 7.974], [-5.096, 0.658, 7.954], [-13.798, 0.658, 7.954], [-7.957, 0.658, 7.955], [-16.659, 0.658, 7.955], [-4.348, 3.14, 7.974], [-13.05, 3.14, 7.974], [-2.175, 4.443, 8.684], [-10.877, 4.443, 8.684], [-6.527, 3.061, 9.501], [-15.229, 3.024, 9.451], [-0.755, 1.782, 10.106], [-9.493, 1.894, 10.122], [-4.373, 4.399, 10.171], [-13.09, 4.376, 10.135], [-17.376, 4.33, 10.172], [-8.676, 4.435, 10.134], [-3.565, 1.853, 10.124], [-12.298, 1.842, 10.13], [-6.523, 0.683, 11.039], [-15.216, 0.627, 10.948], [-2.165, 4.325, 11.616], [-10.88, 4.502, 11.487], [-17.33, 0.311, 12.542], [-8.752, 0.716, 12.518], [-5.164, 3.09, 12.322], [-13.817, 3.111, 12.319], [-8.089, 3.238, 12.365], [-16.646, 2.85, 12.292], [-4.264, 0.583, 12.428], [-13.076, 0.634, 12.565], [-2.013, 1.885, 12.628], [-10.886, 2.094, 12.578], [-19.936, 5.778, 14.822], [-18.516, 3.593, 14.67], [-17.222, 6.361, 14.786], [-22.619, 5.435, 14.707], [-21.203, 3.155, 14.684], [-25.167, 4.96, 14.752], [-23.885, 2.677, 14.786], [-27.828, 4.599, 14.391], [-26.532, 7.254, 14.759], [-30.533, 4.262, 14.728], [-29.333, 6.927, 14.862], [-33.249, 4.011, 14.622], [-31.989, 6.641, 14.595], [-19.21, 7.228, 16.976], [-17.852, 4.893, 16.966], [-16.517, 2.591, 16.943], [-21.884, 6.802, 16.986], [-20.548, 4.492, 16.957], [-24.56, 6.389, 17.004], [-23.204, 4.077, 16.992], [-27.231, 5.987, 16.948], [-25.912, 3.689, 16.96], [-29.921, 5.616, 16.956], [-28.56, 3.306, 16.966], [-32.588, 5.271, 16.927], [-31.292, 2.943, 16.95], [-19.875, 5.831, 19.239], [-18.536, 3.51, 19.239], [-17.197, 6.218, 19.239], [-22.552, 5.444, 19.239], [-21.213, 3.123, 19.239], [-25.23, 5.057, 19.239], [-23.891, 2.736, 19.239], [-27.907, 4.67, 19.239], [-26.568, 7.378, 19.239], [-30.584, 4.284, 19.239], [-29.246, 6.991, 19.239], [-33.262, 3.897, 19.239], [-31.923, 6.604, 19.239], [-19.205, 7.184, 21.462], [-17.866, 4.864, 21.462], [-16.528, 2.543, 21.462], [-21.883, 6.798, 21.462], [-20.544, 4.477, 21.462], [-24.56, 6.411, 21.462], [-23.221, 4.09, 21.462], [-27.238, 6.024, 21.462], [-25.899, 3.703, 21.462], [-29.915, 5.637, 21.462], [-28.576, 3.317, 21.462], [-32.592, 5.25, 21.462], [-31.254, 2.93, 21.462]]}, "structure_relaxed_by_DFT": {"cell_angstrom": [[0.0, 5.028, 0.0], [-17.403, 0.0, 0.0], [0.0, 0.0, 26.962]], "elements": ["Ta", "Ta", "Ta", "Ta", "Ta", "Ta", "Si", "Si", "Si", "Si", "Ta", "Ta", "Ta", "Ta", "Si", "Si", "Ta", "Ta", "Ta", "Ta", "Si", "Si", "Ta", "Ta", "Ta", "Ta", "Ta", "Ta", "Si", "Si", "Si", "Si", "Ta", "Ta", "Ta", "Ta", "Ta", "Ta", "Si", "Si", "Ta", "Ta", "Ta", "Ta", "Si", "Si", "Ta", "Ta", "Mo", "Mo", "Mo", "Mo", "Mo", "Mo", "Mo", "Mo", "Mo", "Mo", "Mo", "Mo", "Mo", "Mo", "Mo", "Mo", "Mo", "Mo", "Mo", "Mo", "Mo", "Mo", "Mo", "Mo", "Mo", "Mo", "Mo", "Mo", "Mo", "Mo", "Mo", "Mo", "Mo", "Mo", "Mo", "Mo", "Mo", "Mo", "Mo", "Mo", "Mo", "Mo", "Mo", "Mo", "Mo", "Mo", "Mo", "Mo", "Mo", "Mo", "Mo", "Mo"], "positions_angstrom": [[-6.525, 0.607, 5.5], [-15.227, 0.607, 5.5], [-0.762, 4.512, 5.949], [-9.463, 4.512, 5.949], [-3.586, 4.514, 5.953], [-12.288, 4.514, 5.953], [-4.317, 1.955, 5.599], [-13.018, 1.955, 5.599], [-0.033, 1.954, 5.601], [-8.735, 1.954, 5.601], [-6.526, 3.147, 6.502], [-15.228, 3.147, 6.502], [-2.176, 1.872, 7.152], [-10.878, 1.872, 7.152], [-0.003, 3.14, 7.974], [-8.704, 3.14, 7.974], [-5.096, 0.658, 7.954], [-13.798, 0.658, 7.954], [-7.957, 0.658, 7.955], [-16.659, 0.658, 7.955], [-4.348, 3.14, 7.974], [-13.05, 3.14, 7.974], [-2.175, 4.443, 8.684], [-10.877, 4.443, 8.684], [-6.518, 3.128, 9.488], [-15.224, 3.053, 9.447], [-0.724, 1.795, 10.113], [-9.437, 1.901, 10.144], [-4.365, 4.441, 10.17], [-13.081, 4.383, 10.143], [-17.371, 4.334, 10.186], [-8.676, 4.443, 10.149], [-3.589, 1.898, 10.14], [-12.326, 1.855, 10.152], [-6.526, 0.71, 10.988], [-15.204, 0.63, 10.93], [-2.178, 4.392, 11.608], [-10.88, 4.518, 11.528], [-17.314, 0.363, 12.497], [-8.697, 0.735, 12.536], [-5.165, 3.225, 12.299], [-13.841, 3.157, 12.313], [-8.061, 3.276, 12.36], [-16.654, 2.901, 12.307], [-4.291, 0.711, 12.452], [-13.068, 0.682, 12.576], [-2.028, 1.969, 12.643], [-10.853, 2.082, 12.559], [-19.963, 5.708, 14.804], [-18.555, 3.548, 14.715], [-17.238, 6.312, 14.788], [-22.621, 5.298, 14.721], [-21.236, 3.045, 14.734], [-25.193, 4.887, 14.769], [-23.908, 2.563, 14.737], [-27.863, 4.597, 14.371], [-26.584, 7.225, 14.777], [-30.588, 4.311, 14.751], [-29.375, 6.965, 14.857], [-33.295, 3.988, 14.669], [-32.012, 6.646, 14.607], [-19.232, 7.159, 16.978], [-17.895, 4.845, 16.977], [-16.55, 2.551, 16.965], [-21.922, 6.731, 16.994], [-20.58, 4.428, 16.978], [-24.592, 6.332, 16.995], [-23.249, 4.008, 16.988], [-27.279, 5.953, 16.955], [-25.935, 3.634, 16.955], [-29.944, 5.58, 16.969], [-28.59, 3.28, 16.966], [-32.624, 5.24, 16.952], [-31.316, 2.905, 16.946], [-19.905, 5.788, 19.223], [-18.567, 3.467, 19.223], [-17.228, 6.174, 19.223], [-22.583, 5.401, 19.223], [-21.244, 3.08, 19.223], [-25.26, 5.014, 19.223], [-23.922, 2.693, 19.223], [-27.938, 4.627, 19.223], [-26.599, 7.335, 19.223], [-30.615, 4.24, 19.223], [-29.276, 6.948, 19.223], [-33.293, 3.854, 19.223], [-31.954, 6.561, 19.223], [-19.236, 7.141, 21.446], [-17.897, 4.82, 21.446], [-16.558, 2.5, 21.446], [-21.913, 6.754, 21.446], [-20.575, 4.434, 21.446], [-24.591, 6.368, 21.446], [-23.252, 4.047, 21.446], [-27.268, 5.981, 21.446], [-25.93, 3.66, 21.446], [-29.946, 5.594, 21.446], [-28.607, 3.273, 21.446], [-32.623, 5.207, 21.446], [-31.284, 2.887, 21.446]]}, "run_times": ["search of a film's placings with PET-MAD (100 atoms): 69 s on 16 vCPUs (AMD EPYC).", "r²SCAN+rVV10 relaxation of a slab, 5 runs (48 to 100 atoms): 41 to 255 s each on 16 vCPUs (AMD EPYC, Intel Xeon)."]}